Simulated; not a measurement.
{"formula": "HfGeO4", "space_group": "I4_1/a", "property": "core-level shift in X-ray photoemission", "of": {"line": "Hf 4f", "reference": "hafnium, in space group 194"}, "method": {"name": "r²SCAN without spin–orbit coupling, with a core electron taken out of one atom in a supercell of 96 atoms, and the valence electrons relaxed (ΔSCF). Our own script subtracts the reference crystal's result", "program": "VASP 6.6.1, with our DFT code and pydefect 0.10.1 for a charged supercell's images", "known_error": "In our tests on 16 lines of oxides with a gap, 11 shifts were 0.4 to 1.5 eV above the measured ones, by 1.1 on average, and the others, which were Ti's and those of the narrow-gap Bi₂O₂Se, were up to 0.8 below them."}, "notes": ["The hole leaves the supercell charged. The screening part includes a correction of +0.47 eV for its periodic images, with the electrons' permittivity of 4.2 to 4.4 that our DFT code gives in r²SCAN.", "Counted from the valence band's top, as the known error's measurements of such crystals are too, a shift tells as much of that top as of the atom's charge. Counted from the Fermi level, as most spectra are, the line would lie higher by up to that top's real distance from the conduction band. The top is r²SCAN's, whose error differs between kinds of state, so a small shift between two crystals with unlike tops may be the functional's.", "A positive shift is a higher binding energy than the reference's. The initial-state part is from the level's depth in the ground state, and the screening part is positive where the hole is screened less well than in the reference. Satellites, vibrations and surfaces are left out.", "The level's depth is from the crystal's own cell, and the screening part from two runs of the supercell with the same settings, with the hole and without. There the hole's atom is a species of its own, and the others may have softer PAW files.", "The reference was calculated at its measured structure.", "The remaining notes are on the crystal's structure and ground state.", "The gap in r²SCAN is typically 20 to 30% too narrow, by our tests."], "values": {"binding_energy_from_the_valence_band_top_eV": 14.62, "binding_energy_shift_eV": 0.42, "initial_state_part_eV": -1.54, "screening_part_eV": 1.96, "counted_from": "the valence band's top", "reference_counted_from": "the Fermi level"}, "structure": {"origin_choice": 2, "cell": {"a": 4.854, "c": 10.52}, "sites": [["Hf", "4a", 0, 0.25, 0.125], ["Ge", "4b", 0, 0.25, 0.625], ["O", "16f", 0.1725, 0.0183, 0.2933]], "relaxed_in": "r²SCAN", "starting_structure": "a measured one from the Crystallography Open Database"}, "ground_state": {"method": "r²SCAN", "program": "our DFT code", "energy_above_hull_meV_per_atom": 0, "magnetic_order": "none"}, "notes_on_the_results": {"notes": ["The remaining notes are on the crystal's structure and ground state.", "An estimate puts this formula's other structure higher. It rests on a stored DFT result in VASP's r²SCAN+D4, shifted by a fit to the scale of our DFT code's r²SCAN. Only the shift depends on a structure that a learned potential relaxed."]}, "run_times": {"this_property": ["Our DFT code, r²SCAN DFPT permittivity and Born charges with their ground state (12 atoms, 75 k-points, 75-point k-mesh for the density and further k-points of its own for the field's response): 6 s on 16 vCPUs (AMD EPYC).", "pydefect, image-charge correction: 2 s on 4 vCPUs (Intel Xeon).", "Its runs, timed or not, include those on its reference."]}}